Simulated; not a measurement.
{"formula": "BaAuGe", "space_group": "P2_13", "property": "Mössbauer parameters", "of": {"nucleus": "197Au"}, "method": {"name": "r²SCAN", "program": "dft", "known_error": "Those of linear gold(I) were 11 to 38% too small, and those of square-planar gold(III) up to 1.9 mm/s off, most of all where the measured one is near zero."}, "notes": ["Spin–orbit coupling is left out, which can move the gradients at and beside Au. In our tests it moved some heavy elements' by next to nothing, and Bi's in Bi₂Se₃ by over half.", "The line was fitted to shifts from −1.47 to +2.45 mm/s, so one outside that range may be further off."], "structure": {"cell": {"a": 6.941}, "sites": [["Ba", "4a", 0.1092, 0.1092, 0.1092], ["Au", "4a", 0.4025, 0.4025, 0.4025], ["Ge", "4a", 0.8233, 0.8233, 0.8233]], "relaxed_in": "r²SCAN", "starting_structure": "a calculated one from the Alexandria database"}, "values": {"sites": {"Au": {"isomer_shift_mm_per_s": null, "quadrupole_splitting_mm_per_s": 4.07, "Vzz_1e21_V_per_m2": 38.3, "asymmetry": 0, "Vzz_axis": "along ⟨111⟩"}}}, "ground_state": {"method": "r²SCAN", "program": "dft", "energy_above_hull_meV_per_atom": 32, "magnetic_order": "none"}, "notes_on_the_results": {"notes": ["The parameters are for atoms at rest. Velocities are for the γ ray of 77.3 keV. The splitting has the sign of eQVzz, for the ground level's tabulated quadrupole moment Q of +547 mb (Stone, IAEA, INDC(NDS)-0833, 2021).", "At Au the isomer shift comes out as +4.18 mm/s.", "By Löwdin's projections in the DFT code, Au's d orbitals hold 9.59 electrons, and dxy + dx²−y² − (dxz + dyz)/2 − dz² is −0.10, with z along the axis of Vzz. These counts move charge from anions to cations, so they compare only between sites with like neighbours, and to about 0.03 electron. A positive imbalance makes Vzz more positive, but uneven p orbitals, which aren't counted, often outweigh it.", "The isomer shift is against a source in Pt, from the density at the nucleus by a straight line that is fitted to the measured shifts of 12 sites. It misses those by nearly a fifth of their range, so the shift isn't given as a value."]}, "run_times": {"this_property": ["r²SCAN single point with electric field gradients (12 atoms, 9×9×9 k-mesh): 1.7 min on 4 vCPUs (Intel Xeon).", "r²SCAN single point with electric field gradients on a coarser k-mesh as a check (12 atoms, 250 k-points): 18 s on 4 vCPUs (Intel Xeon).", "r²SCAN single point (12 atoms, 250 k-points): 45 s on 4 vCPUs (AMD EPYC).", "Together these used 11 vCPU-minutes."]}}